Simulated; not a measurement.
{"formula": "PuNbO4", "space_group": "C2/c", "property": "magnetic ground state among collinear orders", "method": {"name": "r²SCAN+U (U = 1 eV on Pu)", "program": "dft", "known_error": "Our tests don't give its error for the magnetic order of a compound of Np or Pu, and it can choose the wrong order, or give one to a crystal that really has none."}, "notes": ["The moments are spins alone, and a site's is that within a sphere whose radius is about 0.4 of its atom's shortest bond.", "The values with spin–orbit coupling rest on a further run, with no atom moved and the spins started along c. All the others leave it out. A small change in an actinide's spin doesn't show that the coupling matters little.", "The moments on plutonium are the spins alone, without the orbital moment, which opposes the spin and is usually as large or larger. The real moments on plutonium, and their order, may be quite different, or they may vanish. With five 5f electrons plutonium's real moment is about 1 μB at most, and with six it is zero, so a larger spin here doesn't mean a larger real moment.", "With spin–orbit coupling a gap in r²SCAN+U is usually too narrow, so it needn't be nearer the real one than the gap without."], "caution": "Some of these results are doubtful; see the notes after them.", "structure": {"cell": {"a": 7.257, "b": 11.282, "c": 5.162, "beta": 131.18}, "sites": [["Pu", "4e", 0, 0.1307, 0.25], ["Nb", "4e", 0, 0.6042, 0.25], ["O", "8f", 0.1516, 0.2918, 0.6611], ["O", "8f", 0.2377, 0.4688, 0.1936]], "relaxed_in": "r²SCAN+U (U = 1 eV on Pu)", "starting_structure": "a calculated one, made by putting other elements into a structure from the Materials Project or the Crystallography Open Database and relaxing it with the learned potential PET-OMat"}, "values": {"magnetic_order": "antiferromagnetic", "kind_of_order_is_decided_in_this_method": true, "net_moment_μB_per_formula_unit": 0.0, "site_moments_μB": {"Pu": [4.45, -4.45]}, "with_spin_orbit": {"sizes_of_spin_moments_μB": {"Pu": 4.28}}, "without_it_on_the_same_k_points": {"sizes_of_spin_moments_μB": {"Pu": 4.45}}, "list_of_orders": [{"order": "the ground state's order (spins opposed in all of the Pu–Pu pairs at 3.84 Å, all at 3.92 Å and none at 6.71 Å)", "energy_meV_per_magnetic_atom": -4.4}, {"order": "spins opposed in half of the Pu–Pu pairs at 3.84 Å, all at 3.92 Å and half at 6.71 Å", "energy_meV_per_magnetic_atom": -3.5}, {"order": "spins opposed in all of the Pu–Pu pairs at 3.84 Å, half at 3.92 Å and half at 6.71 Å", "energy_meV_per_magnetic_atom": -3.0}, {"order": "spins opposed in none of the Pu–Pu pairs at 3.84 Å, all at 3.92 Å and all at 6.71 Å", "energy_meV_per_magnetic_atom": -2.4}, {"order": "parallel spins", "energy_meV_per_magnetic_atom": 0}]}, "ground_state": {"method": "r²SCAN+U", "program": "dft", "energy_above_hull_meV_per_atom": 0}, "notes_on_the_results": {"notes": ["By their coarse meshes of k-points, the list's energies can be several meV off.", "Spins are opposed in all of the Pu–Pu pairs at 3.84 Å and in all at 3.92 Å. The spins form alternating (010) layers, 2.7 to 3.0 Å apart.", "This is the lowest state found from ten collinear starts. The list's distances and energies, per Pu, are from rougher runs with fewer k-points, on the structure relaxed from parallel spins. With the full k-points, and relaxed only where that promised a gain, this state lies 4.5 meV per Pu below parallel spins. Relaxing this order promised next to no gain, so its structure is the one to which the parallel start relaxed. The list leaves out further states, from −2.0 up.", "The electrons with a U may settle in several states, and this is the lowest that a search found in this cell."]}}